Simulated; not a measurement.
{"formula": "TiNb6Mo5", "space_group": "Cmmm", "property": "electric field gradients and quadrupole couplings", "method": {"name": "r²SCAN", "program": "dft", "known_error": "In our tests on 74 crystals, 83 quadrupole couplings of various elements lay typically 10% from the measured ones, and within 25% four times in five, though small ones can be far off."}, "notes": ["The gradients are for atoms at rest. Vzz is the tensor's principal value of largest size. A coupling is the size of eQVzz/h, for the isotope's tabulated quadrupole moment Q (Stone, IAEA, INDC(NDS)-0833, 2021). A site's number counts its element's sites in the structure's order."], "caution": "Some of these results are doubtful; see the notes after them.", "structure": {"cell": {"a": 4.558, "b": 13.661, "c": 6.467}, "sites": [["Ti", "2a", 0, 0, 0], ["Nb", "4l", 0, 0.5, 0.2548], ["Nb", "8n", 0, 0.1689, 0.2524], ["Mo", "2d", 0, 0, 0.5], ["Mo", "4i", 0, 0.3364, 0], ["Mo", "4j", 0, 0.3332, 0.5]], "relaxed_in": "r²SCAN", "starting_structure": "a calculated one from the Alexandria database"}, "values": {"sites": {"Ti": {"Vzz_1e21_V_per_m2": null}, "Nb1": {"Vzz_1e21_V_per_m2": 2.6, "asymmetry": 0.48, "Vzz_axis": "along a", "isotope": "93Nb", "quadrupole_coupling_size_MHz": 20.1, "highest_NQR_line_MHz": 3.29}, "Nb2": {"Vzz_1e21_V_per_m2": 1.58, "asymmetry": 0.9, "Vzz_axis": "along its bonds to Mo and Ti", "isotope": "93Nb", "quadrupole_coupling_size_MHz": 12.2, "highest_NQR_line_MHz": 1.9}, "Mo1": {"Vzz_1e21_V_per_m2": 1.12, "asymmetry": 0.1, "isotope": "95Mo", "quadrupole_coupling_size_MHz": 0.597, "highest_NQR_line_MHz": 0.179}, "Mo2": {"Vzz_1e21_V_per_m2": null}, "Mo3": {"Vzz_1e21_V_per_m2": null}}}, "ground_state": {"method": "r²SCAN", "program": "dft", "energy_above_hull_meV_per_atom": 18, "magnetic_order": "none"}, "notes_on_the_results": {"notes": ["In 10²¹ V/m², Vzz comes out as +0.37 (asymmetry 0.29) at Ti, +0.87 (asymmetry 0.29) at Mo2 and −1.0 (asymmetry 0.63) at Mo3. That isn't given as a value, since it changes much with the k-points.", "At Nb1, a coarser mesh of k-points changes the gradient by 8%.", "At Nb2, a coarser mesh of k-points changes the gradient by 6%.", "By Löwdin's projections, Nb1's d orbitals hold 4.35 electrons, and dxy + dx²−y² − (dxz + dyz)/2 − dz² is −0.03, with z along the axis of Vzz; Nb2's d orbitals hold 4.29 electrons, and dxy + dx²−y² − (dxz + dyz)/2 − dz² is −0.06, with z along the axis of Vzz. These counts move charge from anions to cations, so they compare only between sites with like neighbours, and to about 0.03 electron. A positive imbalance makes Vzz more positive, but uneven p orbitals, which aren't counted, often outweigh it.", "At Mo1, a coarser mesh of k-points may change the gradient by up to a quarter, or by 0.04 × 10²¹ V/m² where it is small.", "Where the asymmetry is near 1, Vzz's sign and axis say little."]}, "run_times": {"this_property": ["r²SCAN single point with electric field gradients (12 atoms, 960 k-points): 18 s on 16 vCPUs (AMD EPYC).", "r²SCAN single point with electric field gradients (12 atoms, 432 k-points): 32 s on 4 vCPUs (AMD EPYC).", "r²SCAN single point (12 atoms, 432 k-points): 56 s on 4 vCPUs (AMD EPYC).", "Together these used 11 vCPU-minutes."]}}